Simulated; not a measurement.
{"formula": "Zn3TeO6", "space_group": "R3", "property": "Pockels effect", "method": {"name": "r²SCAN perturbation theory for χ⁽²⁾, the Raman tensors, the Born charges and the vibrations at Γ, in a clamped cell at 0 K and at low optical frequency", "program": "The DFT code, with our own scripts for combining those by Veithen, Gonze and Ghosez's formula", "known_error": "In our tests on ten bulk crystals with gaps over 1.5 eV in r²SCAN, a main entry was typically 16% from the measured one and 0.6 to 1.3 times it, but three or four times off against films of AlN and GaN, and other entries were rougher."}, "notes": ["r is in Voigt's notation, with x along a and z along c. Symmetry gives the entries that aren't listed, and all change sign in the inverted crystal.", "Each largest value is over all polarisations of the light and directions of the field. The field's sense, which isn't given, is the one that makes r positive, and its parts' signs follow that.", "A field E changes the refractive index n by −n³rE/2.", "r²SCAN can make the gap of an oxide of Zn far too narrow and the electrons' response too large, as in our tests it made ZnO's d₃₃ three times what Zu et al. (arXiv:2304.14532) measured.", "The values leave out spin–orbit coupling.", "The remaining notes are on the crystal's structure and ground state.", "The gap of an oxide of Zn, Cd, In or tetravalent Sn in r²SCAN is often half the real one."], "caution": "The crystal's structure or ground state is in some doubt; see the notes after the results.", "structure": {"cell": {"a": 5.19, "c": 13.794}, "sites": [["Zn", "3a", 0, 0, 0], ["Zn", "3a", 0, 0, 0.2201], ["Zn", "3a", 0, 0, 0.4919], ["Te", "3a", 0, 0, 0.7068], ["O", "9b", 0.0321, 0.6994, 0.7786], ["O", "9b", 0.0452, 0.3708, 0.2844]], "relaxed_in": "r²SCAN", "starting_structure": "a calculated one from the Open Quantum Materials Database"}, "values": {"largest_r_pm_per_V": 1.37, "largest_n3r_pm_per_V": 12.1, "largest_n3r_over_the_permittivity_along_the_field_pm_per_V": 0.81, "of_the_largest_r": {"light_polarised": "at θ = 66° from z and φ = 54° from x", "field": "at θ = 44° from z and φ = −135° from x", "electrons_part_pm_per_V": 0.2, "ions_part_pm_per_V": 1.17, "clamped_permittivity_along_the_field": 17.5, "vibrations_that_give_most": [{"frequency_cm-1": 101, "part_pm_per_V": 0.53, "kinetic_energy": "80% on Zn and 14% on Te"}, {"frequency_cm-1": 353, "part_pm_per_V": -0.38, "kinetic_energy": "51% on O, 38% on Te and 10% on Zn"}, {"frequency_cm-1": 165, "part_pm_per_V": 0.36, "kinetic_energy": "73% on Zn and 26% on O"}]}, "of_the_largest_n3r_over_the_permittivity": {"light_polarised": "at θ = 73° from z and φ = 54° from x", "field": "at θ = 71° from z and φ = −135° from x", "refractive_index": 2.067, "r_pm_per_V": 1.23, "electrons_part_pm_per_V": 0.39, "ions_part_pm_per_V": 0.85, "clamped_permittivity_along_the_field": 13.4, "vibrations_that_give_most": [{"frequency_cm-1": 221, "part_pm_per_V": 0.28, "kinetic_energy": "53% on Zn, 33% on O and 14% on Te"}, {"frequency_cm-1": 101, "part_pm_per_V": 0.23, "kinetic_energy": "80% on Zn and 14% on Te"}]}, "r_pm_per_V": {"r33": 1.29, "r13": 0.93, "r11": 0.8, "r22": 0.41, "r51": -0.27, "r41": -0.04}, "electrons_parts_pm_per_V": {"r33": -0.24, "r13": -0.17, "r11": 0.43, "r22": 0.06, "r51": -0.18, "r41": 0.0}, "ions_parts_pm_per_V": {"r33": 1.54, "r13": 1.1, "r11": 0.37, "r22": 0.34, "r51": -0.09, "r41": -0.04}, "refractive_indices_for_light_polarised": {"across c": 2.07, "along c": 2.037}}, "ground_state": {"method": "r²SCAN", "program": "dft", "energy_above_hull_meV_per_atom": 30, "magnetic_order": "none"}, "notes_on_the_results": {"notes": ["The electrons' response keeps r²SCAN's own gap, which is about 2.0 eV on its k-mesh, though a mesh can miss the band edges. The cell is clamped, as above its acoustic resonances, so the part that a piezoelectric strain adds is left out.", "The product n³r is largest for about the same light and field as r.", "The remaining notes are on the crystal's structure and ground state.", "The crystal lies 30 meV per atom above another structure of this formula, one built by analogy with a form of Zn₂CoTeO₆, in space group C2/c.", "Another structure of this formula, a measured one (COD 2211529) in space group C2/c, lies 23 meV per atom below the crystal."]}, "run_times": {"this_property": ["r²SCAN DFPT Raman tensors and χ⁽²⁾ with their ground state (10 atoms, 5×5×5 k-mesh, further k-points of its own for the field's response): 5.6 min on 16 vCPUs (Intel Xeon).", "r²SCAN DFPT Γ-point phonons, permittivity and Born charges with their ground state (10 atoms, 162 k-points, further k-points of its own for the field's response): 48 s on 16 vCPUs (Intel Xeon).", "Together these used 1.7 vCPU-hours."]}}